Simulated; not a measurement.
{"formula": "SrYAgS3", "space_group": "C2/m", "property": "band gap", "method": {"name": "HSE06, without phonons or spin–orbit coupling, but for the values that name the coupling", "program": "dft", "known_error": "In our tests on 80 compounds of Cu or Ag, HSE06 missed the measured gap by 0.35 eV on average, and was usually too narrow."}, "notes": ["Coordinates of k are in the reciprocal axes of the conventional cell."], "values": {"band_gap_eV": 1.78, "gap_type": "indirect", "valence_top_at": "Γ", "conduction_bottom_at": "zone-boundary point k = (1, 0, 0)", "least_direct_gap_eV": 1.82, "least_direct_gap_at": "zone-boundary point k = (1, 0, 0)", "band_gap_with_spin_orbit_eV": 1.77}, "structure": {"cell": {"a": 17.332, "b": 3.971, "c": 8.362, "beta": 103.61}, "sites": [["Ag", "4i", 0.021, 0, 0.7119], ["Sr", "4i", 0.3668, 0, 0.9297], ["Y", "4i", 0.3354, 0, 0.4137], ["S", "2a", 0, 0, 0], ["S", "2d", 0, 0.5, 0.5], ["S", "4i", 0.1724, 0, 0.3614], ["S", "4i", 0.1802, 0, 0.819]], "relaxed_in": "r²SCAN", "starting_structure": "a calculated one, made by putting other elements into a structure from the Materials Project or the Crystallography Open Database and relaxing it with the learned potential PET-OMat"}, "ground_state": {"method": "r²SCAN", "program": "dft", "energy_above_hull_meV_per_atom": 4, "band_gap_eV": 1.18, "magnetic_order": "none"}, "notes_on_the_results": {"notes": ["The gap with spin–orbit coupling is HSE06's, less the 0.01 eV that the coupling takes from the gap in r²SCAN on this structure."]}, "run_times": {"this_property": ["HSE06 single point with band energies (12 atoms, 64 k-points, bands at 1 k-point): 35 s on 16 vCPUs (AMD EPYC).", "r²SCAN+SOC single point with band energies (12 atoms, 36 k-points, with a search for the band edges over many further k-points): 14 s on 16 vCPUs (AMD EPYC).", "Together these used 13 vCPU-minutes.", "Of these, the runs added for a study of the band edges with spin–orbit coupling (methods run: r²SCAN+SOC) used 3.7 vCPU-minutes.", "A calculation may also rest on runs that weren't added for it."]}}